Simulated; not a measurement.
{"formula": "Bi2MgTiO6", "space_group": "R3", "property": "phonon spectrum", "method": {"name": "harmonic phonons by finite displacements in r²SCAN", "program": "The DFT code for the forces and phonopy 4.13 for the dynamical matrices, with our own scripts for the force constants, their interpolation and the sums", "known_error": "In our tests of r²SCAN on insulators without moments, the highest optical frequency at Γ, without any longitudinal shift, was typically 1.3% from the measured one (91 crystals) and the entropy at 298 K 1.2% (62), with nine in ten within about 6 and 4%, but one soft polar mode was 30% too low. Those tests had phonopy's usual interpolation, and not this one, which hasn't been tested against measurement. It's least sure for the softest sound waves, which it can make too stiff or too soft, and so for the displacements, above all in layers, chains or molecules."}, "notes": ["The force constants are from frozen waves at 4 distinct wavevectors, on a superlattice that is at least 11 Å across.", "The LO–TO splitting is from Born charges and ε∞ found by perturbation theory with r²SCAN.", "The optical frequencies at Γ are without the shift of the longitudinal modes.", "The sums over the modes are given whether or not the crystal survives to each temperature, and leave out anharmonicity and thermal expansion.", "An instability between the calculated wavevectors could be missed, as could a weak one to a uniform strain.", "The Debye temperature is that of a Debye spectrum with the same mean frequency, and can lie far from the usual one, which rests on the sound waves.", "Wavevectors q are in the reciprocal axes of the conventional cell.", "The vibrations are calculated without spin–orbit coupling, which can shift them with such heavy atoms.", "The remaining notes are on the crystal's structure and ground state.", "With spin–orbit coupling a gap in r²SCAN is usually too narrow, so it needn't be nearer the real one than the gap without."], "values": {"has_imaginary_modes": false, "highest_frequency_cm-1": 711, "optical_frequencies_at_gamma_cm-1": [79, 79, 114, 137, 137, 164, 242, 243, 243, 285, 316, 316, 326, 327, 327, 353, 353, 384, 402, 402, 473, 488, 488, 539, 539, 554, 705], "highest_longitudinal_frequency_at_gamma_cm-1": 711, "frequencies_at_zone_boundary_cm-1": {"q = (1/2, 0, 1/2)": [45, 57, 69, 78, 81, 93, 145, 190, 198, 213, 258, 275, 285, 304, 313, 323, 327, 339, 350, 372, 409, 413, 451, 468, 488, 524, 527, 560, 667, 693], "q = (0, 1/2, 1)": [47, 58, 72, 73, 92, 110, 141, 182, 191, 230, 249, 267, 277, 282, 303, 320, 324, 342, 360, 383, 409, 423, 477, 483, 500, 520, 537, 557, 650, 682], "q = (0, 0, 3/2)": [53, 53, 65, 65, 93, 110, 179, 179, 236, 237, 237, 250, 284, 296, 296, 302, 322, 322, 372, 372, 417, 417, 477, 477, 484, 535, 535, 553, 618, 707]}, "dispersion_cm-1": {"(ζ, 0, 0)": {"ζ = 0": [0, 0, 0, 79, 86, 114, 137, 164, 203, 242, 243, 251, 285, 316, 318, 326, 327, 348, 353, 384, 395, 402, 462, 473, 488, 491, 539, 554, 671, 705], "ζ = 3/4*": [39, 64, 69, 77, 95, 101, 172, 184, 223, 228, 248, 258, 271, 299, 308, 317, 332, 340, 351, 365, 404, 421, 464, 478, 498, 510, 542, 565, 631, 699], "ζ = 3/2": [47, 58, 72, 73, 92, 110, 141, 182, 191, 230, 249, 267, 277, 282, 303, 320, 324, 342, 360, 383, 409, 423, 477, 483, 500, 520, 537, 557, 650, 682]}, "(ζ, ζ, 0)": {"ζ = 0": [0, 0, 0, 79, 86, 114, 137, 164, 203, 242, 243, 251, 285, 316, 318, 326, 327, 348, 353, 384, 395, 402, 462, 473, 488, 491, 539, 554, 671, 705], "ζ = 1/3*": [58, 66, 75, 81, 86, 94, 177, 193, 215, 222, 235, 253, 277, 300, 308, 316, 333, 347, 363, 380, 408, 416, 446, 460, 496, 524, 536, 575, 654, 681], "ζ = 1/2": [47, 58, 72, 73, 92, 110, 141, 182, 191, 230, 249, 267, 277, 282, 303, 320, 324, 342, 360, 383, 409, 423, 477, 483, 500, 520, 537, 557, 650, 682]}, "(0, 0, ζ)": {"ζ = 0": [0, 0, 0, 79, 79, 114, 137, 137, 203, 242, 243, 243, 289, 316, 316, 327, 327, 353, 353, 360, 402, 402, 461, 488, 488, 539, 539, 541, 604, 711], "ζ = 3/4*": [28, 34, 74, 76, 80, 109, 143, 168, 216, 240, 244, 249, 283, 304, 308, 325, 327, 339, 352, 369, 395, 423, 473, 482, 484, 532, 540, 548, 610, 711], "ζ = 3/2": [53, 53, 65, 65, 93, 110, 179, 179, 236, 237, 237, 250, 284, 296, 296, 302, 322, 322, 372, 372, 417, 417, 477, 477, 484, 535, 535, 553, 618, 707]}}, "density_of_states": {"bin_width_cm-1": 40, "percent_of_modes": [1, 12, 7, 2, 6, 7, 7, 10, 11, 5, 6, 6, 7, 5, 2, 1, 2, 3]}, "mean_frequency_cm-1": 318, "mean_frequency_by_element_cm-1": {"Bi": 96, "Mg": 326, "Ti": 316, "O": 391}, "debye_temperature_of_the_mean_frequency_K": 610, "widest_gap_cm-1": 28, "branch_groups": [{"branches": 6, "range_cm-1": [0, 114], "kinetic_energy_percent": {"Bi": 89}}, {"branches": 14, "range_cm-1": [135, 385], "kinetic_energy_percent": {"O": 63, "Mg": 18, "Ti": 14}}, {"branches": 2, "range_cm-1": [392, 425], "kinetic_energy_percent": {"O": 85}}, {"branches": 6, "range_cm-1": [444, 576], "kinetic_energy_percent": {"O": 88}}, {"branches": 1, "range_cm-1": [604, 671], "kinetic_energy_percent": {"O": 82, "Ti": 14}}, {"branches": 1, "range_cm-1": [680, 711], "kinetic_energy_percent": {"O": 95}}], "zero_point_energy_meV_per_atom": 59.2, "vibrational_free_energy_meV_per_atom": {"50 K": 59, "100 K": 56, "200 K": 45, "298 K": 26, "600 K": -71, "1000 K": -255}, "vibrational_entropy_J_per_K_mol_atoms": {"50 K": 2.4, "100 K": 6.6, "200 K": 15.2, "298 K": 22.5, "600 K": 37.9, "1000 K": 50.1}, "isochoric_heat_capacity_J_per_K_mol_atoms": {"50 K": 4.0, "100 K": 8.7, "200 K": 16.2, "298 K": 20.0, "600 K": 23.5, "1000 K": 24.4}, "isochoric_specific_heat_at_298_K_J_per_g_K": 0.341, "mean_on_site_force_constant_N_per_m": {"Bi": 182, "Mg": 164, "Ti": 345, "O": 166}, "rms_displacement_along_one_axis_at_298_K_Å": {"Bi": 0.087, "Mg": 0.079, "Ti": 0.074, "O": 0.089}, "rms_displacement_along_one_axis_at_0_K_Å": {"Bi": 0.033, "Mg": 0.049, "Ti": 0.039, "O": 0.058}, "rms_displacement_by_axis_at_298_K_Å": {"Bi": {"c": 0.076, "perpendicular to c": 0.092}, "Mg": {"c": 0.079, "perpendicular to c": 0.079}, "Ti": {"c": 0.071, "perpendicular to c": 0.076}, "O": {"c": 0.087, "perpendicular to c": 0.09}}}, "structure": {"cell": {"a": 5.589, "c": 13.98}, "sites": [["Bi", "3a", 0, 0, 0], ["Bi", "3a", 0, 0, 0.493], ["Mg", "3a", 0, 0, 0.7162], ["Ti", "3a", 0, 0, 0.2173], ["O", "9b", 0.1041, 0.3623, 0.7821], ["O", "9b", 0.1108, 0.7722, 0.2795]], "relaxed_in": "r²SCAN", "starting_structure": "a calculated one from the Materials Project"}, "ground_state": {"method": "r²SCAN", "program": "dft", "energy_above_hull_meV_per_atom": 14, "magnetic_order": "none"}, "notes_on_the_results": {"notes": ["For the interpolation, each force constant, apart from the dipoles' part, which is summed by Ewald's method, is shared among its pair's periodic images, with weights that fall as the seventh power of their distance, and the shares are then adjusted to meet Born and Huang's conditions of rotational invariance and zero stress. That leaves the modes at the superlattice's own wavevectors as they were calculated.", "The zone's boundary is listed only where a wave doubles the cell. The softest mode there has 79% of its kinetic energy on Bi and 14% on O. O moves furthest.", "The dispersion's lines are in the reciprocal axes of the conventional cell, and run from Γ up to the wave that doubles the primitive cell. A point with * is interpolated, which is least sure for the lowest branches, and can make a real mode imaginary, or an imaginary one real. At ζ = 0 the longitudinal modes have their shift for that direction.", "The remaining notes are on the crystal's structure and ground state.", "Without spin–orbit coupling, a wide gap in r²SCAN of an oxide of Bi is typically within about 10% of the measured edge of absorption."]}, "run_times": {"this_property": ["r²SCAN single point, 21 runs (10 atoms, 128 k-points): 13 to 23 s each on 4 vCPUs (AMD EPYC), summing to 7.0 min.", "r²SCAN single point, 72 runs (20 atoms, 64 k-points): 10 to 16 s each on 16 vCPUs, summing to 15 min.", "r²SCAN DFPT permittivity and Born charges with their ground state (10 atoms, 4×4×4 k-mesh, further k-points of its own for the field's response): 12 s on 16 vCPUs (AMD EPYC).", "phonopy, phonon spectrum and thermal properties from given force constants (10 atoms): 4 s on 4 vCPUs (AMD EPYC).", "phonopy, phonon spectrum and thermal properties from given force constants (10 atoms): 37 s on 1 vCPU (Intel Xeon).", "phonopy, phonon density of states from given force constants (10 atoms): 16 s on 1 vCPU (Intel Xeon).", "phonopy, phonon dispersion from given force constants (10 atoms): 1 s on 1 vCPU (Intel Xeon).", "Together these used 4.4 vCPU-hours."]}}